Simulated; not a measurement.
{"formula": "Sr2Pt4Ge3P", "space_group": "P-4m2", "property": "optical response and colour of a metal", "method": {"name": "r²SCAN", "program": "dft", "known_error": "In our tests on 21 metals, its reflectance near 633 nm missed the measured one by 4 percentage points in the median, but by 19 to 28 in copper, TiN and AuAl₂, and in an earlier test by 38 in VN."}, "notes": ["The spectrum is that of independent particles, without local fields or spin–orbit coupling. The free electrons' damping isn't calculated, but taken as 0.1 eV. The transitions between bands are smeared by 0.1 eV, and their lifetimes, which would smooth peaks and dips, are left out.", "A reflectance is a flat surface's at normal incidence, and the colour is that of its mirror reflection in daylight. They and ε are means over polarisations. The film is free-standing and has that mean ε, and the sunlight is AM1.5G. The sphere is far smaller than the wavelength, and a value for a range is a mean over photon energy.", "The lowest plasmon is taken as the first energy at which ε₁ rises through zero with an ε₂ under 2, or under 5 if that zero is sharp. The strongest peak of energy loss can lie far higher. Over 8 eV ε₁ often grazes zero, so the plasmon can be many eV wide, and another zero could have counted. Its energy hasn't been tested against measurement."], "structure": {"cell": {"a": 4.445, "c": 9.824}, "sites": [["Sr", "2g", 0, 0.5, 0.258], ["Pt", "1a", 0, 0, 0], ["Pt", "1b", 0.5, 0.5, 0], ["Pt", "2g", 0, 0.5, 0.6134], ["Ge", "1c", 0.5, 0.5, 0.5], ["Ge", "2g", 0, 0.5, 0.8746], ["P", "1d", 0, 0, 0.5]], "relaxed_in": "r²SCAN", "starting_structure": "a calculated one from the Alexandria database"}, "values": {"unscreened_plasma_energy_of_free_electrons_eV": 4.57, "least_unscreened_plasma_energy_over_polarisations_eV": 1.96, "polarisation_of_plasmon_and_onset": "across c", "lowest_plasmon_eV": 15.34, "interband_onset_eV": null, "reflectance_percent": {"450 nm": 43, "550 nm": 53, "633 nm": 61, "650 nm": 62}, "permittivity_at_633_nm": {"ε1": -7.7, "ε2": 13}, "interband_ε2": {"0.5 eV": 61, "0.75 eV": 38, "1 eV": 27, "1.25 eV": 24, "1.5 eV": 23, "2 eV": 13, "3 eV": 6.8, "5 eV": 6.3}, "plasmonic_quality_−ε1/ε2_at_633_nm": 0.58, "colour_CIELAB": {"L*": 79, "a*": 1, "b*": 12, "C*": 12}, "sunlight_absorbed_by_an_opaque_piece_percent": 39, "daylight_through_a_10_nm_film_percent": 38, "width_of_hyperbolic_range_eV": 0.0, "absorption_of_a_small_sphere_in_water_um2_per_um3": {"400 to 700 nm": 28, "700 to 1350 nm": 5.2}, "mean_interband_ε2_from_800_to_2500_nm": 32}, "ground_state": {"method": "r²SCAN", "program": "dft", "energy_above_hull_meV_per_atom": 45, "magnetic_order": "none"}, "notes_on_the_results": {"notes": ["The free electrons' plasma energy is 4.57 eV (5.4 across c and 2.0 along c). The plasmon is given for light polarised across c, where the crystal conducts best. That polarisation's ε₁ first rises through zero at 3.06 eV, but with an ε₂ of 7.7 that is too damped to count as a plasmon. The lowest zero that is sharp, or has little loss, is the plasmon at 15.34 eV.", "Up to 8 eV, the mean ε₂ of the transitions between bands has a local peak of 7.5 at 6.0 eV. For light polarised across c, the ε₂ of the transitions between bands is already over 1 at 0.3 eV, the lowest energy that is looked at, so no onset is given. A clear window, in which it stays under 1 just above the plasmon, is looked for only where the plasmon lies under 5 eV.", "At 633 nm, depending on the polarisation, it reflects 60% across c and 65% along c, a contrast of 5 points.", "The absorption of a small sphere of it in water has no strong, clear peak between 0.5 and 5 eV. The sphere's plasmon needs ε₁ near −3.5 and a small ε₂.", "From 0.3 eV, the lowest energy that is looked at, to 1.40 eV, ε₁ is negative for one polarisation and positive for another, and that is the widest of several such stretches. But to count as hyperbolic it has to be larger in size than ε₂ in both, and no such range is 0.05 eV wide. Within that stretch it comes nearest at 0.56 eV, where ε is −96 + 70i across c and 22 + 47i along c."]}, "run_times": {"this_property": ["r²SCAN single point with independent-particle optics (10 atoms, 294 k-points, 147-point k-mesh for the optics, 160 bands, k·p interpolation between the k-points): 90 s on 4 vCPUs (AMD EPYC)."]}}